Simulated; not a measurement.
{"formula": "NbOCl3", "space_group": "P4_2/mnm", "property": "effective masses", "method": {"name": "r²SCAN+rVV10 without spin–orbit coupling or phonons, as the bare bands' conductivity masses, averaged over each edge's carriers at 300 K", "program": "The DFT code and BoltzTraP2 26.3.1", "known_error": "We have no test on bands as narrow as its holes', whose masses depend strongly on the functional, and whose real carriers often hop as small polarons, while in our tests the electrons' masses of 12 semiconductors were 8% off HSE06's."}, "notes": ["A carrier's mass is the harmonic mean over directions.", "The distance to the next band is the least at one k-point, among the states within 0.1 eV of the edge.", "Coordinates of k are in the reciprocal axes of the conventional cell.", "The remaining notes are on the crystal's structure and ground state.", "A measured crystal that otherwise matches it is reported with a distortion to a lower symmetry, which the calculated one lacks.", "The gap of a halide in r²SCAN+rVV10 is typically 25 to 35% too narrow, by our tests."], "caution": "The crystal's structure or ground state is in some doubt; see the notes after the results.", "values": {"electron_mass_mₑ": 1.2, "electron_masses_by_direction_mₑ": {"in the ab plane": 11, "along c": 0.45}, "electron_density_of_states_mass_mₑ": 2.7, "effective_density_of_conduction_states_at_300_K_per_cm3": 1.1e+20, "conduction_bottom_at": "Γ", "distance_to_the_next_conduction_band_eV": 0.0, "hole_mass_mₑ": 3.2, "hole_masses_by_direction_mₑ": {"in the ab plane": 10, "along c": 1.4}, "hole_density_of_states_mass_mₑ": 8.0, "effective_density_of_valence_states_at_300_K_per_cm3": 5.7e+20, "valence_top_at": "near k = (0.5, 0.5, 0.22)", "distance_to_the_next_valence_band_eV": 0.0}, "structure": {"cell": {"a": 10.909, "c": 3.789}, "sites": [["Nb", "4f", 0.1273, 0.1273, 0], ["O", "4g", 0.3879, 0.6121, 0], ["Cl", "4g", 0.1069, 0.8931, 0], ["Cl", "8i", 0.108, 0.3352, 0]], "relaxed_in": "r²SCAN+rVV10", "starting_structure": "a calculated one from the Materials Project"}, "ground_state": {"method": "r²SCAN+rVV10", "program": "dft", "energy_above_hull_meV_per_atom": 5, "magnetic_order": "none"}, "notes_on_the_results": {"notes": ["Two bands meet at the valence top.", "The remaining notes are on the crystal's structure and ground state.", "The crystal lies 5 meV per atom above another structure of this formula, a measured one (COD 1535257) in space group P-42_1m."]}, "run_times": {"this_property": ["r²SCAN+rVV10 single point with band energies, 6 runs (20 atoms, 24 k-points): from 8 s (bands at 24 k-points) to 32 s (bands at 320 k-points) on 16 vCPUs (AMD EPYC), summing to 2.1 min.", "r²SCAN+rVV10 single point with band energies (20 atoms, 24 k-points, bands at 1 k-point): 10 s on 4 vCPUs (AMD EPYC).", "BoltzTraP2, band interpolation and Boltzmann transport (20 atoms, 20 bands, 478 irreducible k-points): 9 s on 4 vCPUs (Intel Xeon).", "Together these used 34 vCPU-minutes."]}}